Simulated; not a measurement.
{"molecule": "BCl(PH3)", "what": "The cross section and rate for the ionisation of chloro(phosphine)boron by electrons, with its polarisability, in the gas", "formula": "H3BClP", "ligands": {"PH3": "phosphine"}, "about": "Each species is calculated as one molecule in vacuum, in its lowest form found. Molecules are chosen to fill series, and some have never been made.", "note": "BCl(PH3) has its PH3 only loosely held, 3.0 Å from B at the nearest, with no true bond.", "series": ["The ions of MCl(PH3), in the gas", "The ions of B(PH3)X, in the gas", "The ions of BClL (L neutral), in the gas", "The ions of BClₙ(PH3), in the gas"], "method": {"structure": "The lowest form found of the neutral, a singlet, from starts that the learned potential OrbMol-v2 proposed. It was relaxed in ωB97X-D3(BJ), in PySCF.", "cross_section": "The binary-encounter-Bethe (BEB) model of Kim and Rudd (Phys. Rev. A 50, 3954), a formula with no fitted constant, on the binding and kinetic energies of Hartree–Fock orbitals from PySCF 2.15.1. Those are in def2-TZVP. The level with the largest share (97%) of the orbital that ωB97X-D3(BJ)'s ion lacks is moved to ωB97M-V's vertical ionisation energy, as is any that lies above that, and the others keep Hartree–Fock's energies, which are often too deep. The rates depend strongly on those levels, so they're rougher than the peak. It's the total over all the ions that a collision gives, but leaves out excitation followed by autoionisation. Orbitals of like energies are listed together. Atoms beyond Ne have that basis uncontracted, and SBKJC core potentials, after Huo and Kim (Chem. Phys. Lett. 319, 576). Ionisation from those cores is left out.", "on_G₀W₀'s_levels": "The same sum, on ωB97X-D3(BJ)'s orbitals in that basis, with their binding energies from PySCF's G₀W₀ (density-fitted, by analytic continuation), and with no level moved. Each estimates a band of the photoelectron spectrum, without spin–orbit coupling, though beyond about 20 eV a real band often breaks up into satellites. Levels that DFT puts deeper than 40 eV only keep DFT's energies, and are marked so. A level's make-up is Löwdin's, in the free atoms' orbitals.", "dipole_and_polarisability": "ωB97M-V without its VV10 term, in PySCF, with all electrons in x2c-TZVPPall and diffuse functions. The polarisability is the electronic part alone, from the dipole in small static fields."}, "checks_against_measurements": ["On 13 measured peak cross sections of main-group molecules (etchants, CO2 and halides of Si, Ga, Ge and Sn), BEB on Hartree–Fock's levels is off by a mean of 1.54 Å² (20.6%), and it misses the limits that were set beforehand (20% in values, 50% in their differences, and 85% of those with the right sign). Its mean signed error is -9.8%, and its largest is 3.71 Å². Its differences between related molecules are 38% off, and 10 of the 11 that are clearly not zero have the right sign. On those 13, BEB on G₀W₀'s levels is off by 22.7%, and misses the limits too. On 7 more (alcohols, oxides of nitrogen and C2H2), which are too few to judge, the two are off by 12.5% and 20.6%, or 16.1% and 19.5% with a rough value for SiMe4.", "The rates, and the cross sections away from the peak, aren't checked.", "On 240 measured photoelectron bands up to 20 eV, of 50 small closed-shell molecules with no metal (matched in order), G₀W₀ is off by a mean of 0.24 eV (1.6%) and at most 1.0 eV, which passes the limit of 3% that was set beforehand. On 58 measured first bands of closed shells, many with heavy atoms, G₀W₀ is off by a mean of 0.15 eV (1.3%) and at most 0.5 eV, which passes the limit of 3% that was set beforehand. Radicals' aren't checked.", "On 16 measured polarisabilities (of hydrides, halides, three metallocenes and OsO4), ωB97M-V is off by a mean of 0.31 Å³ (3.6%), which passes the limit of 6% that was set beforehand, as do its trends. It had no case like this one, so this counts as unchecked."], "doubts": ["Some of these results are doubtful; see the notes after them."], "vertical_ionisation_energy_eV": {"ωB97M-V": 9.11, "PBE0-D3(BJ)": 8.81, "r²SCAN-D4": 8.63, "B2GP-PLYP-D3(BJ)": 8.97, "CCSD(T)": 9.26}, "Hartree–Fock_orbitals_[binding_eV,kinetic_eV,electrons]": [[9.5, 21.9, 2, "moved to the ionisation energy"], [11.1, 17.8, 2], [14.0, 22.0, 4], [14.3, 16.8, 4], [18.0, 26.9, 2], [23.3, 10.0, 2], [31.3, 15.9, 2], [209.8, 297.3, 2]], "BEB_cross_section_Å²": {"10 eV": 0.184, "12 eV": 0.72, "15 eV": 1.88, "20 eV": 4.43, "30 eV": 7.66, "50 eV": 9.88, "70 eV": 10.1, "100 eV": 9.44, "200 eV": 7.09, "500 eV": 3.98, "1000 eV": 2.37}, "its_peak": {"eV": 63, "Å²": 10.1}, "BEB_rate_coefficient_for_Maxwellian_electrons_m³_per_s": {"kT = 2 eV": {"value": 3.7e-16, "with_the_methods'_highest_and_lowest_ionisation_energies": [3.4e-16, 4.7e-16]}, "kT = 3 eV": {"value": 2.7e-15, "with_the_methods'_highest_and_lowest_ionisation_energies": [2.6e-15, 3.1e-15]}, "kT = 5 eV": {"value": 1.6e-14, "with_the_methods'_highest_and_lowest_ionisation_energies": [1.6e-14, 1.8e-14]}, "kT = 10 eV": {"value": 7.8e-14, "with_the_methods'_highest_and_lowest_ionisation_energies": [7.7e-14, 8.2e-14]}}, "on_G₀W₀'s_levels": {"G₀W₀_levels_[binding_eV,kinetic_eV,electrons,make-up]": [[9.3, 23.2, 2, "39% B 2s, 21% P 3p"], [10.8, 17.7, 2, "51% P 3p"], [13.6, 21.2, 4, "66% Cl 3p"], [13.8, 17.7, 4, "36% H 1s, 34% P 3p"], [17.1, 27.4, 2, "66% Cl 3p, 21% B 2s"], [20.8, 10.0, 2, "57% P 3s, 38% H 1s"], [26.8, 16.1, 2, "77% Cl 3s"], [189.2, 296.6, 2, "100% B 1s", "DFT's"]], "BEB_cross_section_Å²": {"10 eV": 0.121, "12 eV": 0.682, "15 eV": 2.03, "20 eV": 4.72, "30 eV": 8.18, "50 eV": 10.5, "70 eV": 10.6, "100 eV": 9.95, "200 eV": 7.44, "500 eV": 4.16, "1000 eV": 2.47}, "its_peak": {"eV": 62, "Å²": 10.7}, "BEB_rate_coefficient_for_Maxwellian_electrons_m³_per_s": {"kT = 2 eV": 3.6e-16, "kT = 3 eV": 2.8e-15, "kT = 5 eV": 1.7e-14, "kT = 10 eV": 8.3e-14}, "agreement": "Its first level, at 9.35 eV, is 3% above ωB97M-V's vertical ionisation energy. Its peak is 6% above that on Hartree–Fock's levels, and its rate at kT = 3 eV is 2% above theirs."}, "in_ωB97M-V": {"dipole_moment_D": 0.93, "mean_polarisability_Å³": 10.2}, "atoms_in_ωB97X-D3(BJ)_Å": "B 0.000 0.000 0.000; Cl 1.341 -0.833 0.679; P -0.008 -0.226 -2.958; H 0.084 -0.390 -4.366; H -0.197 1.173 -3.012; H -1.386 -0.525 -2.891", "notes_on_the_results": {"doubts": ["The methods disagree on the spin of BCl(PH3): the triplet is lower in PBE0-D3(BJ) and r²SCAN-D4, by up to 0.23 eV. The relaxed BCl(PH3) is taken as the singlet in every method."]}, "run_times": ["ωB97X-D3(BJ) relaxations of a neutral species, with its vibrations, and its single points in four functionals and with spin–orbit coupling, and its ions at that structure, its Hartree–Fock orbitals and its dipole in small fields, in PySCF (6 atoms): 295 s on 4 vCPUs (AMD EPYC).", "ωB97X-D3(BJ) single points of a neutral and its cation, with the neutral's Hartree–Fock orbitals and G0W0 levels, in PySCF (6 atoms): 27 s on 4 vCPUs (AMD EPYC)."]}